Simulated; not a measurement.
{"film": "amorphous In–Ga–Zn oxide (In:Ga:Zn = 1:1:2)", "defect": "one added H", "method": "Plane-wave PAW DFT in VASP 6.6.1, with the potentials In_d, Ga_d_GW, Zn, O and H, at 450 eV, in a periodic amorphous cell of about 72 metal atoms, made self-consistent at the one k-point (¼, ¼, ¼). Each run begins with a rough one in PBEsol, which in a charged cell gives a BRMIX warning, as it starts from neutral atoms. Every run is a single point at a structure that r²SCAN relaxed in our DFT code, in a cell that a learned potential had quenched. A defect's structure is a minimum from a search about one site. It needn't be the lowest there, nor its charge the stable one. The cell has one defect for about 100 O, and a uniform background cancels any charge. Its O are matched to the perfect film's by the least movement, which also names any vacant site, and a distance from the defect is from the nearest of that site and its H. r²SCAN and LAK are meta-GGAs, and HSE06 is a screened hybrid. A hyperfine coupling, as ESR or ENDOR sees it, is between the cell's one unpaired electron and a nucleus, with the atoms at rest, scalar relativity and no spin–orbit coupling. It has an isotropic (Fermi contact) part and a dipolar one, and its principal values include both. The core's polarisation is included for O, and left out for the metals. The nuclear g-factors are 5.586 for ¹H, −0.758 for ¹⁷O, 1.231 for ¹¹⁵In, 1.344 for ⁶⁹Ga and 0.350 for ⁶⁷Zn, from PySCF's table. An atom's spin is that within its own sphere, so the atoms' spins add up to less than one, and H's small sphere holds only about 37% of a neutral H atom's. The spread is the share of the atoms over which the spin lies, by the participation ratio of their spins' sizes. The pattern's standard deviation is that in field of all the ESR lines together, resolved splittings included, from the couplings of all the cell's In, Ga and H, taken as those isotopes, over all directions, at a g of 2 and in a much greater field. It isn't one line's width, and where one nucleus gives most of it, ESR may see separate lines. In, Ga and Zn count as bonded to O within 2.65, 2.35 and 2.5 Å, and to H within 2.45, 2.2 and 2.25, and H to O within 1.3.", "film's_making": "The film is modelled by 8 cubic, periodic and stoichiometric cells of 162 atoms, with no surface and no hydrogen of their own. A learned potential cooled each from a melt, at 30 K/ps from 1,900 to 700 K, at no pressure. Most compositions were cooled more slowly, but those like this one then tend to crystallise. r²SCAN relaxed the cells to zero pressure, though a cube keeps a shear stress of about 1 GPa, and aged them: it put a vacancy (neutral, and +2) or a proton at each O, or a hydride beside each metal atom, relaxed, undid that and relaxed again, and kept any form that was over 0.04 eV lower with no O–O or metal–metal bond. A wider search can still find lower ones. A sputtered or ALD film isn't made so, and its structure may differ.", "known_errors": "Such a form is almost never the stable one, and many sites have none. Of about 2,100, 99% lay over the mean of the two neighbouring charges in HSE06, and a neutral H atom by 1.7 to 3.2 eV. In eight small radicals in r²SCAN, each element's largest principal values were on average within 3% of those of PySCF with all electrons. In another, whose spin lies in a p orbital of O, r²SCAN's isotropic part there was 50% too large, and HSE06's 4%. At a Zn with spin in its d shell, the core's term that is left out can exceed the isotropic coupling. In six defects' cells in r²SCAN, four k-points moved the largest isotropic coupling by at most 3%, though in three the gap closed, so a larger cell, which wasn't tried, might not hold the electron so. LAK's and HSE06's values are at r²SCAN's structure, and would differ at their own. No second code has repeated a film.", "lab_check": "Against the largest principal values at ten nuclei, of interstitial Zn in ZnSe, H in CaF₂, muonium in MgO and the radicals ZnH, GaO and InO, HSE06's median miss was 5%, with eight within 30%, which passes our bars of 15% and three quarters. r²SCAN's was 5%, and LAK's 6%. But the only Ga and In among them, in GaO and InO, were 46 and 68% too small in HSE06, 30 and 44% in r²SCAN, and 10 and 12% in LAK. We found no measured coupling of a vacancy, or in a film.", "series": "Hyperfine couplings: added H atoms in amorphous In–Ga–Zn oxide (In:Ga:Zn = 1:1:2)", "cell": {"name": "cell 4, site 83", "atoms_with_no_defect": "In18 Ga18 Zn36 O90", "side_Å": 12.73, "film's_density_g/cm³": 5.67}, "charge": "0", "hydrogen_is": "H on metal", "about_this_form": ["This form is a minimum in r²SCAN, but not in HSE06. Relaxing it in HSE06 in our DFT code led to another structure, with a move of 2.2 Å and a formation energy about 2.5 eV lower, whose highest electron lies in the conduction band. All values here, HSE06's included, are at r²SCAN's structure."], "electrons": "one fewer than O²⁻, OH⁻, H⁻ and H₂ need, as with a neutral H atom or a hole on O", "spin's_spread": {"r²SCAN": 0.055, "LAK": 0.055, "HSE06": 0.046}, "atom_with_the_most_spin_in_its_sphere": {"r²SCAN": "O 150", "LAK": "O 150", "HSE06": "O 150"}, "nuclei,_which_are_any_H_and_the_atoms_with_the_most_spin_or_contact_density": [{"nucleus": "¹H of atom 162", "neighbours_(and_how_many_O_each_metal_has)": "Zn at 1.67 Å (4 O), Zn at 1.71 Å (4 O); nearest O at 2.35 and 2.45 Å", "spin_in_s,_p_and_d": {"r²SCAN": "0.143 0.000 0.000", "LAK": "0.142 0.000 0.000", "HSE06": "0.177 0.000 0.000"}, "isotropic_coupling_MHz": {"HSE06": 679}, "principal_values_MHz": {"HSE06": [678, 679, 680]}}, {"nucleus": "¹⁷O of atom 150", "neighbours_(and_how_many_O_each_metal_has)": "Zn at 1.94 Å (5 O), Zn at 1.99 Å (4 O), Ga at 2.11 Å (6 O), In at 2.15 Å (5 O)", "from_the_defect_Å": 2.35, "in_the_perfect_film": "Zn at 1.90 Å (4 O), Zn at 2.01 Å (4 O), Zn at 2.13 Å (5 O), In at 2.22 Å (6 O)", "moved_from_there_Å": 0.8, "spin_in_s,_p_and_d": {"r²SCAN": "0.006 0.168 0.000", "LAK": "0.006 0.175 0.000", "HSE06": "0.007 0.186 0.000"}, "isotropic_coupling_MHz": {"HSE06": -41}, "principal_values_MHz": {"HSE06": [-5, -6, -112]}}, {"nucleus": "¹⁷O of atom 129", "from_the_defect_Å": 2.5, "in_the_perfect_film": "Zn at 1.95 Å (4 O), Zn at 2.02 Å (4 O), In at 2.19 Å (6 O), In at 2.27 Å (5 O)", "moved_from_there_Å": 0.12, "spin_in_s,_p_and_d": {"r²SCAN": "0.003 0.089 0.000", "LAK": "0.003 0.093 0.000", "HSE06": "0.003 0.093 0.000"}, "isotropic_coupling_MHz": {"HSE06": -21.9}, "principal_values_MHz": {"HSE06": [-3.8, -4.2, -57.6]}}, {"nucleus": "⁶⁷Zn of atom 49", "neighbours": "O at 1.92, 1.99, 2.06 and 2.11 Å; H at 1.67 Å; nearest metal Zn at 2.82 Å", "from_the_defect_Å": 1.67, "in_the_perfect_film": "O at 1.87, 1.90, 2.07 and 2.09 Å; nearest metal Zn at 2.78 Å", "moved_from_there_Å": 0.21, "spin_in_s,_p_and_d": {"r²SCAN": "-0.011 0.004 0.086", "LAK": "-0.011 0.002 0.091", "HSE06": "-0.014 0.006 0.081"}, "isotropic_coupling_MHz": {"HSE06": -65.1}, "principal_values_MHz": {"HSE06": [-51.9, -58.6, -84.7]}}, {"nucleus": "⁶⁷Zn of atom 53", "neighbours": "O at 1.99, 2.03, 2.05 and 2.07 Å; H at 1.71 Å; nearest metal Zn at 2.91 Å", "from_the_defect_Å": 1.71, "in_the_perfect_film": "O at 1.97, 2.01, 2.02 and 2.08 Å; nearest metal In at 2.94 Å", "moved_from_there_Å": 0.56, "spin_in_s,_p_and_d": {"r²SCAN": "-0.006 0.003 0.064", "LAK": "-0.006 0.002 0.067", "HSE06": "-0.007 0.006 0.056"}, "isotropic_coupling_MHz": {"HSE06": -35.8}, "principal_values_MHz": {"HSE06": [-22.7, -34.9, -49.9]}}, {"nucleus": "⁶⁷Zn of atom 37", "neighbours": "O at 1.92, 1.94, 2.11, 2.14 and 2.26 Å; nearest metal Zn at 2.77 Å", "from_the_defect_Å": 3.85, "in_the_perfect_film": "O at 2.01, 2.04, 2.10, 2.11 and 2.13 Å; nearest metal Zn at 2.78 Å", "moved_from_there_Å": 0.29, "spin_in_s,_p_and_d": {"r²SCAN": "-0.002 0.000 0.009", "LAK": "-0.002 0.000 0.010", "HSE06": "-0.001 0.000 0.004"}, "isotropic_coupling_MHz": {"HSE06": -6.4}, "principal_values_MHz": {"HSE06": [-4.9, -6.9, -7.5]}}, {"nucleus": "¹¹⁵In of atom 15", "from_the_defect_Å": 3.16, "in_the_perfect_film": "O at 2.12, 2.14, 2.16, 2.19, 2.22 and 2.50 Å; nearest metal Zn at 2.94 Å", "moved_from_there_Å": 0.14, "spin_in_s,_p_and_d": {"r²SCAN": "-0.002 -0.003 0.001", "LAK": "-0.002 -0.003 0.001", "HSE06": "-0.002 -0.003 0.001"}, "isotropic_coupling_MHz": {"HSE06": -53.7}, "principal_values_MHz": {"HSE06": [-52.7, -53.7, -54.6]}}], "ESR_pattern's_standard_deviation_mT": {"whole": {"r²SCAN": 11.7, "LAK": 12.2, "HSE06": 13.8}, "without_the_nucleus_that_adds_most": {"r²SCAN": 6.1, "LAK": 7.2, "HSE06": 6.7}}, "run_times": ["r²SCAN single point with spin, and hyperfine couplings, in VASP (163 atoms): 2,979 s on 16 vCPUs (AMD EPYC).", "LAK single point with spin, and hyperfine couplings, in VASP (163 atoms): 1,498 s on 16 vCPUs (Intel Xeon).", "HSE06 single point with spin, and hyperfine couplings, in VASP (163 atoms): 4,006 s on 32 vCPUs (Intel Xeon)."]}